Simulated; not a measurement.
{"formula": "Ni2TiSn", "space_group": "Fm-3m", "property": "relaxed structure and ground state", "method": {"name": "optB86b-vdW", "program": "VASP 6.6.1", "in_general": "The crystal is relaxed with density functional theory in VASP, a plane-wave PAW code, using optB86b-vdW, a nonlocal van der Waals functional, with spin. DFT starts from a learned potential's guess (PET-MAD or PET-OMat) where that lies near the starting structure, and from the starting structure too where the guess goes far. A few collinear magnetic orders are tried wherever a moment survives, and the relaxation keeps the starting symmetry unless such an order lowers it. All this is at 0 K, for perfectly ordered crystals, without zero-point energy, spin–orbit coupling or a Hubbard U. VASP gives the energies, forces and stresses, and our own optimiser moves the atoms and the cell, with the stress corrected for the finite cutoff."}, "values": {"volume_Å3_per_atom": 14.01, "density_g_per_cm3": 8.41, "formation_energy_eV_per_atom": -0.459, "band_gap_eV": 0.0, "magnetic_order": "none"}, "structure": {"cell": {"a": 6.075}, "sites": [["Ni", "8c", 0.25, 0.25, 0.25], ["Ti", "4a", 0, 0, 0], ["Sn", "4b", 0.5, 0.5, 0.5]], "relaxed_in": "optB86b-vdW", "starting_structure": "a measured one from the Crystallography Open Database", "before_relaxation": {"space_group": "Fm-3m", "cell": {"a": 6.089}, "sites": [["Ni", "8c", 0.25, 0.25, 0.25], ["Ti", "4a", 0, 0, 0], ["Sn", "4b", 0.5, 0.5, 0.5]]}}, "measured": ["Measured at an unlisted temperature: a = 6.089 Å (Jeitschko, Metallurgical Transactions 1, 3159, 1970; COD 1538588). The relaxed volume is 0.7% smaller."], "notes_on_the_results": {"notes": ["Relaxed Ni₂TiSn: space group Fm-3m, 4 atoms in the primitive cell, 14.01 Å³ per atom, 8.41 g/cm³", "Neighbours: Ni has 4 Ti at 2.63 Å, 4 Sn at 2.63 Å and 6 Ni at 3.04 Å. Ti has 8 Ni at 2.63 Å and 6 Sn at 3.04 Å. Sn has 8 Ni at 2.63 Å and 6 Ti at 3.04 Å.", "Formation energy: −0.459 eV per atom, from ferromagnetic fcc Ni (space group Fm-3m), ω-Ti (space group P6/mmm; optB86b-vdW puts this form 11 meV per atom lower than hcp Ti) and white Sn (space group I4_1/amd; optB86b-vdW puts this form 23 meV per atom lower than grey Sn).", "Magnetism: no moments. No lower state came from starting with parallel or opposed spins.", "Band gap (optB86b-vdW): none, so it is a metal. The density of states at the Fermi level, averaged over about 0.1 eV, is 0.63 per eV per atom."]}, "run_times": {"this_calculation": ["VASP, optB86b-vdW single point, 8 runs (light settings): from 22 s (4 atoms, 432 k-points) to 2.7 min (8 atoms, 256 k-points, spin-polarised) on 16 vCPUs, summing to 7.2 min.", "The learned potential PET-OMat, finite-difference Hessian to precondition DFT's relaxation, 2 runs (4 atoms): 7 s each on 4 vCPUs (Intel Xeon).", "VASP, optB86b-vdW relaxation, 2 runs (4 atoms): 77 s (7×7×7 k-mesh, 3 steps) and 3.5 min (2,000 k-points, 6 steps) on 16 vCPUs (AMD EPYC).", "VASP, optB86b-vdW single point with band energies (4 atoms, 9×9×9 k-mesh, bands at 72 k-points): 78 s on 16 vCPUs (Intel Xeon).", "Together these used 3.6 vCPU-hours."]}}